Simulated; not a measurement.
{"formula": "CsB3O3F2(OH)2", "space_group": "P2_1/c", "property": "relaxed structure and formation energy", "method": {"name": "r²SCAN", "program": "dft", "known_error": "On oxides and halides in our tests, it missed measured formation enthalpies by 0.07 eV per atom and volumes by 1% on average. Its competing phases and elements may have used any of our builds. Put on one zero, their energies agreed within 0.13 meV per atom in nine of ten, but about one magnetic run in fifty ended in another state."}, "notes": ["The hull is built from a list of measured and predicted phases of these elements, in the same method. Most of those were relaxed by a learned potential and then loosely by DFT, which in a few left the potential's cell as it was.", "A label such as H1 counts that element's sites, in the structure's order.", "Our list of phases has no other structure of this formula, so none was compared.", "The gap in r²SCAN is typically 20 to 30% too narrow, by our tests."], "structure": {"cell": {"a": 7.523, "b": 5.866, "c": 15.532, "beta": 99.46}, "sites": [["Cs", "4e", 0.0872, 0.2129, 0.1157], ["H", "4e", 0.3394, 0.5449, 0.4846], ["H", "4e", 0.3606, 0.616, 0.2903], ["B", "4e", 0.2269, 0.222, 0.3686], ["B", "4e", 0.4295, 0.5846, 0.8411], ["B", "4e", 0.4504, 0.723, 0.0666], ["O", "4e", 0.261, 0.005, 0.331], ["O", "4e", 0.3054, 0.6795, 0.5163], ["O", "4e", 0.3795, 0.1922, 0.9301], ["O", "4e", 0.423, 0.5296, 0.1131], ["O", "4e", 0.4669, 0.7072, 0.3092], ["F", "4e", 0.0755, 0.2077, 0.4114], ["F", "4e", 0.1822, 0.1104, 0.8008]], "relaxed_in": "r²SCAN", "before_relaxation": {"source": "a measured one from the Crystallography Open Database", "space_group": "P2_1/c", "cell": {"a": 7.45, "b": 5.971, "c": 15.545, "beta": 100.47}, "sites": [["Cs", "4e", 0.0913, 0.2209, 0.1149], ["H", "4e", 0.323, 0.576, 0.489], ["H", "4e", 0.377, 0.663, 0.287], ["B", "4e", 0.2194, 0.2286, 0.3674], ["B", "4e", 0.4225, 0.5727, 0.8396], ["B", "4e", 0.4548, 0.7251, 0.0668], ["O", "4e", 0.2539, 0.018, 0.3279], ["O", "4e", 0.3067, 0.6821, 0.5153], ["O", "4e", 0.3762, 0.1878, 0.9284], ["O", "4e", 0.4274, 0.5345, 0.1118], ["O", "4e", 0.4613, 0.7281, 0.3063], ["F", "4e", 0.0708, 0.2106, 0.4103], ["F", "4e", 0.1713, 0.1065, 0.8004]]}}, "values": {"formation_energy_eV_per_atom": -2.405, "energy_above_hull_meV_per_atom": 0, "cohesive_energy_eV_per_atom": 5.47, "band_gap_eV": 6.84, "gap_is_direct": true, "least_direct_gap_eV": 6.84, "density_g_per_cm3": 2.8, "volume_Å3_per_atom": 13.0, "magnetic_order": "none", "dimensions_of_bonding": 3, "is_polar": false, "nearest_neighbours_Å": {"H–O": 0.97, "B–O": 1.36, "B–F": 1.41, "Cs–F": 3.03}, "neighbours": {"Cs": "5 F at 3.03 to 3.21 Å and 6 O at 3.14 to 3.60 Å [1 more O at 3.90 Å]", "H1": "1 O at 0.99 Å, facing 1 O at 1.68 Å (O–H···O 175°)", "H2": "1 O at 0.97 Å, facing 1 F at 1.91 Å (O–H···F 156°)", "B1": "2 F at 1.41 and 1.44 Å and 2 O at 1.44 and 1.46 Å", "B2 and B3": "3 O at 1.36 to 1.39 Å", "O1": "2 B at 1.36 and 1.44 Å (121° apart) and 2 Cs at 3.35 and 3.60 Å", "O2": "1 H at 0.99 Å, 1 B at 1.36 Å and 2 Cs at 3.31 and 3.35 Å", "O3": "2 B at 1.37 and 1.46 Å (122° apart)", "O4": "2 B at 1.38 and 1.39 Å (119° apart) and 1 Cs at 3.14 Å", "O5": "1 H at 0.97 Å, 1 B at 1.36 Å and 1 Cs at 3.37 Å", "F1": "1 B at 1.41 Å and 3 Cs (1 at 3.15, 1 at 3.19 and 1 at 3.21 Å)", "F2": "1 B at 1.44 Å and 2 Cs at 3.03 and 3.20 Å"}, "shortest_distances_of_other_pairs_Å": {"Cs–B": 3.76}, "lowest_mixture_of_other_formulas": [{"formula": "Cs2B10O14(OH)4·H2O", "space_group": "P-1", "share_of_atoms": 0.569, "formation_energy_eV_per_atom": -2.235, "structure_is_by_analogy": true}, {"formula": "CsBF4", "space_group": "Pnma", "share_of_atoms": 0.231, "formation_energy_eV_per_atom": -3.261, "structure_is_from": "the Materials Project"}, {"formula": "CsB5O6(OH)4·2H2O", "space_group": "C2/c", "share_of_atoms": 0.2, "formation_energy_eV_per_atom": -1.893, "structure_is_from": "the Materials Project"}], "energy_above_that_mixture_meV_per_atom": -1}, "measured": ["Measured at 300 K: a = 7.450 Å, b = 5.971 Å, c = 15.545 Å and β = 100.47° (Chen et al., Chemical Communications, 2023; COD 7131273). The relaxed volume is 0.6% smaller. In the measured cell, the relaxed fractional coordinates put every atom but H within 0.14 Å of its measured place, and every H within 0.32 Å. A measured place of H is often rough, above all where it was found with X-rays, which hardly see H and put it too near the atom that it is bonded to.", "Measured: volume 13.08 Å³/atom (300 K, diffraction)."], "notes_on_the_results": {"notes": ["DFT reaches this structure both by itself and after a learned potential has taken the relaxation's first steps. No distortion of lower symmetry was looked for, except any that an order of spins or orbitals brings, so the crystal may be unstable against one.", "Through its 2 O and 2 F, B1 shares corners with 2 B (B–O–B 121 to 122°). Through their 3 O, B2 and B3 each share corners with 2 B (B–O–B 119 to 122°). That count leaves out Cs.", "The formation energy is relative to bcc Cs, H₂ molecules, α-rhombohedral B, O₂ molecules and F₂ molecules.", "The relaxed crystal is itself among the listed phases, and the Materials Project or the COD lists a sample in its space group.", "No moments survive from a start with parallel spins.", "The band gap is direct, at Γ."]}, "run_times": {"relaxation_and_ground_state": ["The learned potential PET-MAD, first guess at the structure, which DFT may not use (52 atoms): 26 s on 4 vCPUs (AMD EPYC).", "r²SCAN single point, 3 runs (52 atoms): from 16 s (18 k-points, spin-polarised) to 22 s (60 k-points) on 16 vCPUs (AMD EPYC), summing to 56 s.", "r²SCAN relaxation, 2 runs (52 atoms): 17 s (18 k-points, 6 steps) and 17 s (8 k-points, 9 steps) on 16 vCPUs (AMD EPYC).", "r²SCAN single point with band energies, 2 runs (52 atoms, 18 k-points): 12 s (bands at 7 k-points) and 36 s (bands at 88 k-points) on 16 vCPUs (AMD EPYC).", "Together these used 39 vCPU-minutes."]}}